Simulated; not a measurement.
{"molecule": "TeMe(SH)", "what": "The cross section and rate for the ionisation of methyl(sulfanyl)tellurium by electrons, with its polarisability, in the gas", "formula": "CH4STe", "ligands": {"Me": "methyl", "SH": "sulfanyl"}, "about": "Each species is calculated as one molecule in vacuum, in its lowest form found. Molecules are chosen to fill series, and some have never been made.", "series": ["The ions of MMe(SH), in the gas", "The ions of Te(SH)X, in the gas", "The ions of TeMeX, in the gas", "The ions of TeMe₂₋ₙ(SH)ₙ, in the gas"], "method": {"structure": "The lowest form found of the neutral, a singlet, from starts that the learned potential OrbMol-v2 proposed. It was relaxed in ωB97X-D3(BJ), in PySCF.", "cross_section": "The binary-encounter-Bethe (BEB) model of Kim and Rudd (Phys. Rev. A 50, 3954), a formula with no fitted constant, on the binding and kinetic energies of Hartree–Fock orbitals from PySCF 2.15.1. Those are in def2-TZVP. The level with the largest share (93%) of the orbital that ωB97X-D3(BJ)'s ion lacks is moved to ωB97M-V's vertical ionisation energy, as is any that lies above that, and the others keep Hartree–Fock's energies, which are often too deep. The rates depend strongly on those levels, so they're rougher than the peak. It's the total over all the ions that a collision gives, but leaves out excitation followed by autoionisation. Orbitals of like energies are listed together. Atoms beyond Ne have that basis uncontracted, and SBKJC core potentials, after Huo and Kim (Chem. Phys. Lett. 319, 576). Ionisation from those cores is left out.", "on_G₀W₀'s_levels": "The same sum, on ωB97X-D3(BJ)'s orbitals in that basis, with their binding energies from PySCF's G₀W₀ (density-fitted, by analytic continuation), and with no level moved. Each estimates a band of the photoelectron spectrum, without spin–orbit coupling, though beyond about 20 eV a real band often breaks up into satellites. Levels that DFT puts deeper than 40 eV only keep DFT's energies, and are marked so. A level's make-up is Löwdin's, in the free atoms' orbitals.", "dipole_and_polarisability": "ωB97M-V without its VV10 term, in PySCF, with all electrons in x2c-TZVPPall and diffuse functions. The polarisability is the electronic part alone, from the dipole in small static fields."}, "checks_against_measurements": ["On 13 measured peak cross sections of main-group molecules (etchants, CO2 and halides of Si, Ga, Ge and Sn), BEB on Hartree–Fock's levels is off by a mean of 1.54 Å² (20.6%), and it misses the limits that were set beforehand (20% in values, 50% in their differences, and 85% of those with the right sign). Its mean signed error is -9.8%, and its largest is 3.71 Å². Its differences between related molecules are 38% off, and 10 of the 11 that are clearly not zero have the right sign. On those 13, BEB on G₀W₀'s levels is off by 22.7%, and misses the limits too. On 7 more (alcohols, oxides of nitrogen and C2H2), which are too few to judge, the two are off by 12.5% and 20.6%, or 16.1% and 19.5% with a rough value for SiMe4.", "The rates, and the cross sections away from the peak, aren't checked.", "On 240 measured photoelectron bands up to 20 eV, of 50 small closed-shell molecules with no metal (matched in order), G₀W₀ is off by a mean of 0.24 eV (1.6%) and at most 1.0 eV, which passes the limit of 3% that was set beforehand. On 58 measured first bands of closed shells, many with heavy atoms, G₀W₀ is off by a mean of 0.15 eV (1.3%) and at most 0.5 eV, which passes the limit of 3% that was set beforehand. Radicals' aren't checked.", "On 16 measured polarisabilities (of hydrides, halides, three metallocenes and OsO4), ωB97M-V is off by a mean of 0.31 Å³ (3.6%), which passes the limit of 6% that was set beforehand, as do its trends. It had no case like this one, so this counts as unchecked."], "vertical_ionisation_energy_eV": {"ωB97M-V": 8.32, "PBE0-D3(BJ)": 8.27, "r²SCAN-D4": 8.23, "B2GP-PLYP-D3(BJ)": 8.29, "CCSD(T)": 8.35}, "Hartree–Fock_orbitals_[binding_eV,kinetic_eV,electrons]": [[8.3, 13.3, 2, "moved to the ionisation energy"], [9.9, 20.0, 2], [11.4, 16.7, 2], [12.5, 19.3, 2], [14.8, 19.2, 2], [16.0, 24.9, 4], [20.5, 15.0, 2], [25.9, 23.7, 2], [27.1, 17.5, 2], [306.1, 436.0, 2]], "BEB_cross_section_Å²": {"10 eV": 0.573, "12 eV": 1.62, "15 eV": 3.47, "20 eV": 6.38, "30 eV": 9.95, "50 eV": 12.2, "70 eV": 12.2, "100 eV": 11.3, "200 eV": 8.36, "500 eV": 4.65, "1000 eV": 2.75}, "its_peak": {"eV": 59, "Å²": 12.3}, "BEB_rate_coefficient_for_Maxwellian_electrons_m³_per_s": {"kT = 2 eV": {"value": 8.1e-16, "with_the_methods'_highest_and_lowest_ionisation_energies": [8e-16, 8.5e-16]}, "kT = 3 eV": {"value": 5e-15, "with_the_methods'_highest_and_lowest_ionisation_energies": [4.9e-15, 5.1e-15]}, "kT = 5 eV": {"value": 2.5e-14, "with_the_methods'_highest_and_lowest_ionisation_energies": [2.5e-14, 2.6e-14]}, "kT = 10 eV": {"value": 1.1e-13, "with_the_methods'_highest_and_lowest_ionisation_energies": [1.1e-13, 1.1e-13]}}, "on_G₀W₀'s_levels": {"G₀W₀_levels_[binding_eV,kinetic_eV,electrons,make-up]": [[8.2, 13.8, 2, "91% Te 5p"], [9.6, 20.6, 2, "75% S 3p"], [11.1, 17.1, 2, "49% S 3p, 35% Te 5p"], [11.9, 19.8, 2, "33% S 3p, 29% C 2p"], [14.0, 20.3, 2, "44% S 3p, 26% H 1s"], [14.9, 24.5, 4, "53% C 2p, 34% H 1s"], [18.5, 16.5, 2, "53% Te 5s"], [22.6, 26.1, 2, "35% C 2s, 31% H 1s"], [23.4, 14.5, 2, "40% S 3s, 22% Te 5s"], [280.0, 435.5, 2, "99% C 1s", "DFT's"]], "BEB_cross_section_Å²": {"10 eV": 0.679, "12 eV": 1.82, "15 eV": 3.86, "20 eV": 7.1, "30 eV": 11.0, "50 eV": 13.3, "70 eV": 13.2, "100 eV": 12.2, "200 eV": 8.98, "500 eV": 4.97, "1000 eV": 2.94}, "its_peak": {"eV": 58, "Å²": 13.4}, "BEB_rate_coefficient_for_Maxwellian_electrons_m³_per_s": {"kT = 2 eV": 9.1e-16, "kT = 3 eV": 5.6e-15, "kT = 5 eV": 2.8e-14, "kT = 10 eV": 1.2e-13}, "agreement": "Its first level, at 8.22 eV, is 1% below ωB97M-V's vertical ionisation energy. Its peak is 9% above that on Hartree–Fock's levels, and its rate at kT = 3 eV is 12% above theirs."}, "in_ωB97M-V": {"dipole_moment_D": 1.63, "mean_polarisability_Å³": 11.5}, "atoms_in_ωB97X-D3(BJ)_Å": "Te 0.000 0.000 0.000; C -0.747 -0.672 -1.875; H -1.586 -0.046 -2.169; H 0.062 -0.572 -2.601; H -1.050 -1.714 -1.801; S -2.036 -0.152 1.187; H -1.916 -1.427 1.583", "run_times": ["ωB97X-D3(BJ) relaxations of a neutral species, with its vibrations, and its single points in four functionals and with spin–orbit coupling, and its ions at that structure, its Hartree–Fock orbitals and its dipole in small fields, in PySCF (7 atoms): 273 s on 4 vCPUs (AMD EPYC).", "ωB97X-D3(BJ) single points of a neutral and its cation, with the neutral's Hartree–Fock orbitals and G0W0 levels, in PySCF (7 atoms): 39 s on 4 vCPUs (AMD EPYC)."]}